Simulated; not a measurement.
{"title": "Selective deposition: H₂ [hydrogen] on what Ru(dmbd)(CO)₃ [tricarbonyl(2,3-dimethylbutadiene)ruthenium] leaves on amorphous Ta₂O₅ with 4.7 OH per nm²", "notation": "A star marks what is bound to the surface. ·H marks a molecule or ligand that has taken up a hydrogen. dmbd is 2,3-dimethylbutadiene and CO is carbonyl. ·H₂ marks one that has taken up two. Where an atom is called the face's, it may be the fragment's.", "series": [{"series": "Selective deposition: H₂ [hydrogen] on what Ru(dmbd)(CO)₃ [tricarbonyl(2,3-dimethylbutadiene)ruthenium] leaves on each surface", "what_changes": "the surface"}, {"series": "Selective deposition: H₂ [hydrogen] on what each precursor leaves on amorphous Ta₂O₅ with 4.7 OH per nm²", "what_changes": "the precursor"}, {"series": "Selective deposition: each co-reactant on what Ru(dmbd)(CO)₃ [tricarbonyl(2,3-dimethylbutadiene)ruthenium] leaves on amorphous Ta₂O₅ with 4.7 OH per nm²", "what_changes": "the co-reactant"}], "method": {"slab": "The slab was cut from a glass that the learned potential PET-MAD-S 1.6 quenched from the melt, and that r²SCAN+rVV10 relaxed to zero stress. Its lower part is held, and carries three split water molecules. That potential placed the water, and annealed the slab, and r²SCAN+rVV10 then chose among several forms. It carries the product of the fastest first reaction that was found, O–H* + Ru(dmbd)(CO)₃ → O–Ru(CO)₃(dmbd·H)*. For this record DFT relaxed all but the 49 held atoms of the slab's 125 (RuTa₂₄C₉H₂₂O₆₉), in a periodic cell of 11.13 by 11.42 Å at 92° (1.27 nm²) that is 30 Å high.", "dft": "Plane-wave PAW DFT, with a cutoff of 540 eV (around which the plane waves fade out), the Γ point alone, Gaussian smearing of 0.01 eV and a dipole correction. Each gas is one molecule in a box, at the same cutoff. Structures were converged on r²SCAN+rVV10's own forces, to 0.03 eV/Å unless a doubt says otherwise, by our optimiser, in which a learned potential only chooses the next point. Each energy is then a single point with a search for lower electronic states, magnetic ones included. The values in HSE06-D3(BJ), optB88-vdW, rev-vdW-DF2 and ωB97M-V are such single points on r²SCAN+rVV10's structures, and not those methods' own minima or saddles.", "search_for_poses": "The bound state is the lowest unreacted one that the searches for reactions met, so only places near the reacting sites were tried.", "search_for_reactions": "The sorts of reaction were chosen by rule, from the molecule's groups and the face's sites. Each was searched with the potential PET-MAD (PET-MAD-S 1.6, learned from r²SCAN without spin), with D3(BJ) added, from many docked starts at a few sites of each kind, by climbing from half-made bonds and by driving them. A second search with a learned potential proposed further paths. DFT followed the likeliest paths of the likeliest sorts, going by their tops and by how firmly their products are held. A product is its own path's, and a lower one may lie at another site. A saddle has a negative curvature in DFT, and was followed down on both sides. No barrier was searched for between the gas, the bound state and a path's own start. A lower path, or another reaction altogether, may exist.", "warnings": "The optimiser's points go through the program's interface for dynamics, which can warn of a trajectory's energy whenever the search jumps to an unrelated structure. A real change of electronic state at a given structure shows against its single point, and is then listed as a doubt.", "states": "All of these are r²SCAN+rVV10's, unless a key names another method. An atom's number is its place in the cell, and a bonded neighbour is any atom within about 1.3 times the sum of the covalent radii, which at a saddle can be a mere contact. Energies count from the surface before the step, with any arriving gas far away. An imaginary wavenumber is from DFT's curvature along a direction that the optimiser's model gave, so its size is a lower limit. A slab's gap and edges are those of the whole thin slab at its k-points, surface states and underside included, so they aren't the material's own. Where a molecule has no bound empty level, its LUMO is a state of its box. The dipole is the whole cell's, and is positive where its positive end is on top. Lists of vibrations hold the other atoms still, and so can give a smaller imaginary one. Positions are those of the molecule and the atoms that hold it, with the vacuum along +z."}, "known_errors": ["This method's transition states missed our check against measurements: r²SCAN+rVV10 put 18 of 19, mostly of small molecules on silicon and metals, lower against the gas than experiments do, and was off by 0.38 eV on average (76% of their mean size, or 3.7 decades in a rate at 250 °C), and rev-vdW-DF2 by 0.30 eV (59%). A second check judged r²SCAN+rVV10's mean errors by pass marks that we fixed beforehand. Its measurements are mostly of small molecules, and its desorptions mostly of weakly bound ones, near 200 K. The 55 free-energy barriers to desorption from metals were 22% off, mostly too high, which passes, but is no better than guessing one value for all (rev-vdW-DF2 was 30% off, mostly too low, and misses). Without Au and Ag r²SCAN+rVV10's error is 32%, which would miss. The 31 on bare oxides and graphite were 18% off, which passes (rev-vdW-DF2 was 29% off, and misses). The 20 prefactors of desorption were 1.5 decades off, mostly too high, which only just passes, but is no better than guessing one value for all. The 16 free-energy barriers to a first reaction on metals were 26% off, mostly too low, which misses (rev-vdW-DF2 was 26% off, mostly too low, and misses). The 14 free-energy barriers to a layer's decomposition on metals were 51% off, mostly too high, which misses, and is no better than guessing one value for all (rev-vdW-DF2 was 50% off, and misses). The worst was four times too high, in a perfect layer that left its fragments no free site, and 3 more layers gave no value. The 10 chances that a precursor reacts at a collision were 4.2 decades off, too high in 8, which misses, and is no better than guessing one value for all (rev-vdW-DF2 was 4.0 decades off, too high in 8, and misses). About half of those references are our estimates from the dose that saturates a face, whereas the calculation is for its best site. The 12 chances that H₂ or CH₄ reacts at a collision with a metal were 1.6 decades off, too high in 12, which passes (rev-vdW-DF2 was 1.0 decades off, too high in 10, and passes). The 43 full layers' densities were 27% off, which misses. On metals the outcome was right for 42 of 43 molecules that react on heating, and 18 of 27 that leave whole, which misses. Another 5 of its slowest cases hadn't ended. No rate was checked for a precursor of Mo, Ru or Hf, on a native oxide, or for any precursor on a layer.", "In r²SCAN+rVV10, 39 bound states moved by 0.02 eV on average (1% of the binding), and by 0.2 eV at most. The tops of 34 fastest reactions moved by 0.11 eV (11% of the barrier): four were lower by 0.1 to 0.5 eV, and three were higher, the worst by 0.8 and 1.2 eV. Once a slower reaction's top fell by 0.5 eV, which made it the fastest. Both searches share their potentials and their rules for sites, so they can miss the same path.", "Outside the rates, energies are electronic ones, extrapolated to no smearing, with no zero-point, thermal or entropy terms and no spin–orbit coupling. They hold for this slab and coverage, and the slab's size wasn't varied for this case.", "The face is one ideal slab, without steps, defects or impurities other than any that its description names, and it carries one such molecule in each cell.", "These are calculated steps on ideal slabs, and no forecast of whether or where a film grows, even where the methods agree. A rule that we built on such steps called 22 of 50 published cases of selective deposition rightly (44%), where always saying “no selectivity” gets 25.", "The Ta₂O₅ slab isn't in its lowest form. The values here count from the slab as it was prepared, unless they say otherwise."], "doubts": ["This is one patch of 1.3 nm² of one glass, whose sites differ from each other and from other patches'.", "The fragment is taken as given. By r²SCAN+rVV10 at 250 °C and 10 Pa it forms at 10^0.2 s⁻¹ for each site, and falls back at 10^4.7 s⁻¹. That first reaction has doubts of its own.", "Some of these results are doubtful; see the notes after them."], "binding": {"value": {"quantity": "adsorption energy, which is negative where it binds. With its sign turned it's the barrier to desorption, if none lies in the way of adsorption", "eV": {"r²SCAN+rVV10": -0.11, "HSE06-D3(BJ)": -0.14, "optB88-vdW": -0.15, "rev-vdW-DF2": -0.11, "ωB97M-V": -0.14}, "agreement": "The slab's 5 methods with dispersion agree on the sign, and span 0.04 eV, or 36% of r²SCAN+rVV10's value."}, "held_by": "no bond or hydrogen bond, going by distances", "shortest_distances_Å": {"its H to the face's O": 2.56}, "states": {"the surface alone": {"bonded_neighbours_Å": {"Ta62": "O52 1.84, O67 1.88, O71 1.91, O47 1.91, O79 2.11", "O70": "Ta83 1.89, Ta60 1.96"}, "bader_charges_e": {"Ta62": 2.98, "O70": -1.2}, "gap_eV": {"r²SCAN+rVV10": 3.71, "HSE06-D3(BJ)": 4.73}, "band_edges_from_the_vacuum_eV": {"r²SCAN+rVV10": {"highest_filled": -6.18, "lowest_empty": -2.46}, "HSE06-D3(BJ)": {"highest_filled": -6.76, "lowest_empty": -2.03}}, "dipole_e_Å": 0.7}, "the free molecule": {"bonded_neighbours_Å": {"H126": "H127 0.74", "H127": "H126 0.74"}, "bader_charges_e": {"H126": 0.0, "H127": 0.0}, "homo_lumo_gap_eV": {"r²SCAN+rVV10": 10.91, "HSE06-D3(BJ)": 11.49}}, "the bound molecule": {"bonded_neighbours_Å": {"Ta62": "O52 1.84, O67 1.88, O71 1.91, O47 1.91, O79 2.11", "O70": "Ta83 1.89, Ta60 1.96", "H126": "H127 0.75", "H127": "H126 0.75"}, "bader_charges_e": {"Ta62": 2.98, "O70": -1.2, "H126": 0.04, "H127": -0.04, "sum over the atoms from the gas": 0.0}, "gap_eV": {"r²SCAN+rVV10": 3.72, "HSE06-D3(BJ)": 4.72}, "dipole_e_Å": 0.69}}, "vibrations": {"method": "r²SCAN+rVV10, harmonic, with imaginary wavenumbers written as negative", "moving_atoms": "H2", "zero_point_energy_less_the_reactants_eV": 0.05, "wavenumbers_per_cm": [4361, 246, 206, 173, 124, 88]}, "positions_Å": "O47 -3.41 9.41 12.46; O52 -1.43 11.11 13.70; Ta60 3.02 11.79 14.08; Ta62 -2.93 10.15 14.16; O67 -4.43 11.29 14.24; O70 -8.27 10.08 15.02; O71 -2.47 8.48 14.96; O79 -3.15 10.72 16.18; Ta83 3.96 8.55 15.12; H126 0.53 9.64 16.00; H127 -0.14 9.54 16.31"}, "reactions": [{"sort": "transfer of its hydrogen to the fragment's dmbd·H", "equation": "Ru(CO)₃(dmbd·H)* + H₂ → RuH(CO)₃* + dmbd·H₂", "reacting_bonds": {"where_the_path's_search_began": "with its hydrogen going to a CH₂ bonded to one C and one Ru", "bonds_to_form": ["H127–C104", "Ru103–H126"], "bonds_to_break": ["H126–H127"], "bonds_free_to_break_or_stay": ["Ru103–C104"]}, "outcome": "One saddle was found on the path. The product has a lower form, which a learned potential found and DFT relaxed, and the way to it wasn't calculated. DFT relaxed another start at this site to a minimum with the by-product still adsorbed, and that gives the products on the surface. No way to it was joined.", "doubts": ["Some of these results are doubtful; see the notes after them."], "values": [{"quantity": "barrier, from the bound molecule to the highest saddle", "eV": {"HSE06-D3(BJ)": 0.61, "optB88-vdW": 0.81, "rev-vdW-DF2": 0.85, "ωB97M-V": 0.76}}, {"quantity": "energy of the highest saddle, from the reactants apart", "eV": {"HSE06-D3(BJ)": 0.47, "optB88-vdW": 0.66, "rev-vdW-DF2": 0.74, "ωB97M-V": 0.63}}, {"quantity": "reaction energy with all the products on the surface, from the reactants apart", "eV": {"r²SCAN+rVV10": -0.61, "HSE06-D3(BJ)": -0.71, "optB88-vdW": -0.53, "rev-vdW-DF2": -0.44, "ωB97M-V": -0.76}, "agreement": "The slab's 5 methods with dispersion agree on the sign, and span 0.32 eV, or 52% of r²SCAN+rVV10's value."}, {"quantity": "reaction energy with the by-product in the gas, from the reactants apart", "eV": {"r²SCAN+rVV10": 0.86, "HSE06-D3(BJ)": 0.7, "optB88-vdW": 0.9, "rev-vdW-DF2": 0.8}}, {"quantity": "the same, with the product in its settled form", "eV": {"r²SCAN+rVV10": 0.5, "HSE06-D3(BJ)": 0.47, "optB88-vdW": 0.6, "rev-vdW-DF2": 0.47, "ωB97M-V": 0.47}, "agreement": "The slab's 5 methods with dispersion agree on the sign, and span 0.13 eV, or 26% of r²SCAN+rVV10's value."}, {"quantity": "desorption energy of the by-product, which includes the surface's relaxation afterwards, with no barrier searched for", "eV": {"r²SCAN+rVV10": 1.47, "HSE06-D3(BJ)": 1.42, "optB88-vdW": 1.43, "rev-vdW-DF2": 1.25, "ωB97M-V": 1.51}, "agreement": "The slab's 5 methods with dispersion agree on the sign, and span 0.26 eV, or 18% of r²SCAN+rVV10's value."}], "notes": ["HSE06-D3(BJ)'s values are less sure, since the program warned of the surface after the step (dispersion reference change)."], "states": [{"state": "the path's start", "is": "a minimum", "energy_eV": 0.42, "lengths_Å": {"H127–C104": 2.46, "Ru103–H126": 1.89, "H126–H127": 0.8, "Ru103–C104": 2.26}, "other_bonds_since_the_reactants": "Ru103–H127 formed, and Ru103–C105 and Ru103–C107 parted"}, {"state": "the saddle", "is": "a saddle", "lengths_Å": {"H127–C104": 1.65, "Ru103–H126": 1.72, "H126–H127": 0.99, "Ru103–C104": 2.37}, "angles_deg": {"H126–H127–C104": 162, "Ru103–C104–H127": 47, "H127–H126–Ru103": 73, "C104–Ru103–H126": 78}, "imaginary_wavenumber_per_cm": 764, "bonded_neighbours_Å": {"Ru103": "H126 1.72, H127 1.72, C120 1.87, C124 1.94, C122 1.95, C104 2.37, O82 2.10", "C104": "H111 1.08, H110 1.09, C105 1.48, Ru103 2.37", "H126": "H127 0.99, Ru103 1.72", "H127": "H126 0.99, Ru103 1.72"}, "bader_charges_e": {"Ru103": 1.06, "C104": -0.23, "H126": -0.12, "H127": 0.14}, "gap_eV": {"r²SCAN+rVV10": 2.53, "HSE06-D3(BJ)": 3.33}, "dipole_e_Å": 0.46, "other_bonds_since_the_reactants": "Ru103–C105 and Ru103–C107 parted"}, {"state": "the path's end", "is": "a minimum", "energy_eV": -0.12, "lengths_Å": {"H127–C104": 1.15, "Ru103–H126": 1.62, "H126–H127": 2.13, "Ru103–C104": 2.74}, "bonded_neighbours_Å": {"Ru103": "H126 1.62, H127 1.94, C124 1.84, C120 1.87, C122 2.03, O82 2.07", "C104": "H111 1.08, H110 1.10, H127 1.15, C105 1.49", "H126": "Ru103 1.62", "H127": "C104 1.15, Ru103 1.94"}, "bader_charges_e": {"Ru103": 1.05, "C104": -0.03, "H126": -0.16, "H127": -0.07}, "gap_eV": {"r²SCAN+rVV10": 2.39, "HSE06-D3(BJ)": 3.35}, "dipole_e_Å": 0.41, "other_bonds_since_the_reactants": "Ru103–H127 formed, and Ru103–C105 and Ru103–C107 parted"}, {"state": "the surface after the step", "is": "a minimum", "lengths_Å": {"Ru103–H126": 1.62}, "bonded_neighbours_Å": {"Ru103": "H126 1.62, C124 1.84, C120 1.85, C122 2.03, O82 2.20, O97 2.30", "H126": "Ru103 1.62"}, "bader_charges_e": {"Ru103": 1.1, "H126": -0.18}, "gap_eV": {"r²SCAN+rVV10": 3.75, "HSE06-D3(BJ)": 4.78}, "band_edges_from_the_vacuum_eV": {"r²SCAN+rVV10": {"highest_filled": -7.06, "lowest_empty": -3.31}, "HSE06-D3(BJ)": {"highest_filled": -7.73, "lowest_empty": -2.95}}, "dipole_e_Å": 0.07, "other_bonds_since_the_reactants": "O97–Ru103 formed"}, {"state": "the leaving gas", "is": "a molecule of C₆H₁₂", "lengths_Å": {"H127–C104": 1.09}, "bonded_neighbours_Å": {"C104": "H111 1.09, H127 1.09, H110 1.10, C105 1.50", "H127": "C104 1.09"}, "bader_charges_e": {"C104": 0.04, "H127": -0.01}, "homo_lumo_gap_eV": {"r²SCAN+rVV10": 5.23, "HSE06-D3(BJ)": 5.46}}, {"state": "the settled product", "bonded_neighbours_Å": {"Ru103": "H126 1.62, C120 1.85, C124 1.86, C122 2.02, O82 2.12, O97 2.18", "H126": "Ru103 1.62"}, "bader_charges_e": {"Ru103": 1.15, "H126": -0.19}, "gap_eV": {"r²SCAN+rVV10": 3.64, "HSE06-D3(BJ)": 4.65}, "dipole_e_Å": 0.06}, {"state": "the products together on the surface", "bonded_neighbours_Å": {"Ru103": "H126 1.62, C120 1.86, C124 1.88, C122 2.00, C107 2.46, C105 2.53, O82 2.11", "C104": "H111 1.08, H127 1.09, H110 1.10, C105 1.50", "H126": "Ru103 1.62", "H127": "C104 1.09"}, "bader_charges_e": {"Ru103": 1.02, "C104": 0.04, "H126": -0.14, "H127": 0.06}, "gap_eV": {"r²SCAN+rVV10": 3.77, "HSE06-D3(BJ)": 4.88}}], "vibrations_at_its_top": {"method": "r²SCAN+rVV10, harmonic, with imaginary wavenumbers written as negative", "moving_atoms": "C6H13", "zero_point_energy_less_the_reactants_eV": 0.11, "wavenumbers_per_cm": [3171, 3148, 3129, 3113, 3088, 3067, 3040, 3030, 3004, 2985, 2981, 2003, 1916, 1662, 1514, 1490, 1484, 1475, 1471, 1459, 1440, 1401, 1396, 1388, 1289, 1216, 1189, 1171, 1085, 1073, 1048, 1012, 985, 977, 960, 946, 911, 784, 717, 668, 571, 508, 445, 420, 397, 351, 306, 214, 189, 170, 137, 127, 110, 103, 86, 65, -760]}, "positions_Å": {"the saddle": "O82 8.94 4.01 17.47; H99 10.82 0.14 16.63; Ru103 10.47 3.28 18.70; C104 11.72 2.57 16.82; C105 12.88 1.77 17.27; C106 14.10 2.57 17.65; C107 12.85 0.42 17.38; C108 13.98 -0.37 17.99; C109 11.68 -0.43 16.99; H110 12.02 3.38 16.16; H111 10.92 2.04 16.32; H112 14.68 2.11 18.44; H113 14.77 2.68 16.78; H114 13.83 3.58 17.97; H115 13.83 -0.44 19.07; H116 14.95 0.09 17.82; H117 14.00 -1.38 17.60; H118 11.36 -1.05 17.84; H119 11.97 -1.12 16.19; C120 11.83 2.70 19.84; C122 9.59 1.55 18.90; C124 9.53 4.17 20.15; H126 11.34 4.70 18.29; H127 11.60 4.01 17.63", "the surface after the step": "O82 9.47 4.20 17.18; O97 12.83 5.04 16.02; Ru103 11.57 4.36 17.82; C120 13.20 4.63 18.64; C122 11.87 2.46 17.19; C124 10.77 3.98 19.43; H126 11.30 5.92 18.19"}, "notes_on_the_results": {"doubts": ["The path's start lies 0.51 eV above the adsorbed complex. No path up to it was converged, so a higher saddle may lie there."]}}, {"sort": "scission of its H–H bond across the fragment's bond to the face", "equation": "Ru(CO)₃(dmbd·H)* + H₂ → RuH(CO)₃(dmbd·H)* + H*, with that H on an atom that held the fragment, and then RuC₉H₁₂O₃ leaves to the gas", "reacting_bonds": {"where_the_path's_search_began": "with its hydrogen going to an O atom bonded to one Ru and one Ta", "bonds_to_form": ["H127–O82", "Ru103–H126"], "bonds_to_break": ["H126–H127"], "bonds_free_to_break_or_stay": ["Ru103–O82"]}, "outcome": "Three saddles were found on the path. The by-product was then taken away and the rest relaxed by DFT, with no saddle for its leaving searched for.", "doubts": ["Some of these results are doubtful; see the notes after them."], "values": [{"quantity": "barrier, from the bound molecule to the highest saddle", "eV": {"r²SCAN+rVV10": 1.0, "HSE06-D3(BJ)": 0.89, "optB88-vdW": 1.02, "rev-vdW-DF2": 1.08, "ωB97M-V": 0.87}, "agreement": "The slab's 5 methods with dispersion span 0.21 eV, or 21% of r²SCAN+rVV10's value."}, {"quantity": "energy of the highest saddle, from the reactants apart", "eV": {"r²SCAN+rVV10": 0.89, "HSE06-D3(BJ)": 0.76, "optB88-vdW": 0.86, "rev-vdW-DF2": 0.97, "ωB97M-V": 0.74}, "agreement": "The slab's 5 methods with dispersion agree on the sign, and span 0.23 eV, or 26% of r²SCAN+rVV10's value."}, {"quantity": "reaction energy with all the products on the surface, from the reactants apart", "eV": {"r²SCAN+rVV10": -0.1, "HSE06-D3(BJ)": -0.32, "optB88-vdW": -0.06, "rev-vdW-DF2": -0.04, "ωB97M-V": -0.19}, "agreement": "The slab's 5 methods with dispersion agree on the sign, and span 0.28 eV, or 280% of r²SCAN+rVV10's value."}, {"quantity": "reaction energy with the by-product in the gas, from the reactants apart", "eV": {"r²SCAN+rVV10": 0.89, "HSE06-D3(BJ)": 0.87, "optB88-vdW": 1.06, "rev-vdW-DF2": 0.76, "ωB97M-V": 0.88}, "agreement": "The slab's 5 methods with dispersion agree on the sign, and span 0.30 eV, or 34% of r²SCAN+rVV10's value."}, {"quantity": "desorption energy of the by-product, which includes the surface's relaxation afterwards, with no barrier searched for", "eV": {"r²SCAN+rVV10": 1.0, "HSE06-D3(BJ)": 1.19, "optB88-vdW": 1.12, "rev-vdW-DF2": 0.79, "ωB97M-V": 1.06}, "agreement": "The slab's 5 methods with dispersion agree on the sign, and span 0.40 eV, or 40% of r²SCAN+rVV10's value."}], "states": [{"state": "saddle 2", "is": "a saddle", "energy_eV": 0.89, "lengths_Å": {"H127–O82": 2.23, "Ru103–H126": 2.68, "H126–H127": 0.76, "Ru103–O82": 3.96}, "angles_deg": {"H126–H127–O82": 166, "Ru103–O82–H127": 40, "H127–H126–Ru103": 82, "O82–Ru103–H126": 48}, "imaginary_wavenumber_per_cm": 207, "bonded_neighbours_Å": {"O82": "Ta72 1.75", "Ru103": "C120 1.81, C122 1.96, C124 1.96, C104 2.21, C107 2.24, C105 2.26", "H126": "H127 0.76", "H127": "H126 0.76"}, "bader_charges_e": {"O82": -1.05, "Ru103": 0.95, "H126": -0.01, "H127": 0.02, "sum over the atoms from the gas": 0.01}, "gap_eV": {"r²SCAN+rVV10": 2.48, "HSE06-D3(BJ)": 3.73}, "dipole_e_Å": 0.6}, {"state": "the path's end", "is": "a minimum", "energy_eV": -0.1, "lengths_Å": {"H127–O82": 0.98, "Ru103–H126": 1.65, "H126–H127": 1.72, "Ru103–O82": 3.93}, "bonded_neighbours_Å": {"O82": "H127 0.98, Ta72 1.87", "Ru103": "H126 1.65, C122 1.90, C124 1.90, C120 1.95, C104 2.26, C105 2.26, C107 2.31", "H126": "Ru103 1.65", "H127": "O82 0.98"}, "bader_charges_e": {"O82": -1.18, "Ru103": 0.85, "H126": -0.26, "H127": 0.62, "sum over the atoms from the gas": 0.36}, "gap_eV": {"r²SCAN+rVV10": 3.08, "HSE06-D3(BJ)": 3.82}, "dipole_e_Å": 0.07}, {"state": "the product without its by-product", "bonded_neighbours_Å": {"O82": "H127 0.96, Ta72 1.88", "H127": "O82 0.96"}, "bader_charges_e": {"O82": -1.19, "H127": 0.62}, "gap_eV": {"r²SCAN+rVV10": 3.76, "HSE06-D3(BJ)": 4.86}, "dipole_e_Å": 0.21}], "notes_on_the_results": {"doubts": ["Its by-product was taken away and the rest relaxed. A short scan of any bond that held it met nothing harder than the reaction itself, but no saddle was searched for, so the rate is an upper limit.", "At saddle 2 none of the step's own bonds is clearly forming or breaking: each is either well beyond a bond's length or little changed by the unstable mode, in which H119 moves most. So it's either a very loose saddle or that of another motion on the way, such as a group's turning. Values that rest on it are this path's, and a better path may lie lower."]}}], "other_sorts_that_were_searched": [{"sort": "displacement of the fragment's CO", "equation": "Ru(CO)₃(dmbd·H)* + H₂ → Ru(CO)₂(dmbd·H)(H₂)* + CO", "outcome": "The potential ranked it behind those above, so DFT didn't follow it."}], "rates": {"about": "Rates are by transition-state theory, from each named method's energies on r²SCAN+rVV10's structures, with a value for each temperature. The spread is the range of the methods' logarithms. rev-vdW-DF2 and optB88-vdW are close kin, so their agreement shows little. Gases are ideal, with their translation, rigid rotation, symmetry number and spin. Calculated vibrations are r²SCAN+rVV10's harmonic ones, of the whole molecule and of the surface's light atoms that it engages. A small imaginary one counts as real, and any under 50 cm⁻¹ is raised to that. Estimated vibrations come from a rule of ours, which turns a gas's rigid motions into soft vibrations and is fitted to calculated ones, so their prefactors are only typical ones. On 919 calculated states, most of them outside that fit, it misses the free energy's thermal part by 12% on average (about 13-fold in a rate at 280 °C), and by far more with bulky ligands, so it's shifted to match a like calculated state where there is one. Where H₂ meets a precursor's fragment, the estimate for a top or an added product is instead the median of the like calculated ones, which misses those by 7% on average. Every site is taken to cover 0.2 nm², to match the calculated one, to ignore its neighbours and to trap each molecule that strikes it while it's empty. Desorption follows from that by detailed balance. “At once” marks a constant over kT/h, about 10¹³ s⁻¹, where this theory fails and no spread is given. A reaction's rate is how fast an unreacted site is converted for good, if that were its only reaction. A product can fall back until its by-product leaves, or until a further step uses it up, which is assumed to take a second. Only the time that a site spends unreacted is counted, so a rate can exceed that step's. The rate includes the wait for a molecule, so it can't exceed the collisions, and methods that all reach that limit may still differ on the barrier. Tunnelling, other conformers and a weakly bound molecule's free gliding are left out, so the spread isn't the whole error. These are single steps on an ideal face, and not rates of growth.", "celsius": [150, 250, 350, 450], "gas_pressure_Pa": 10, "log10_collisions_with_a_site_per_second": [5.3, 5.2, 5.2, 5.1], "the_whole_molecule": {"vibrations": "calculated", "entropy_of_adsorption_J_per_mol_K_at_250_C_and_1_bar": -70, "desorption": {"log10_prefactor_per_second_at_250_C": 12.6, "arrhenius_activation_energy_eV_at_250_C": {"r²SCAN+rVV10": 0.02, "rev-vdW-DF2": 0.02, "optB88-vdW": 0.06, "HSE06-D3(BJ)": 0.05, "ωB97M-V": 0.05}, "log10_rate_constant_per_second": {"r²SCAN+rVV10": [12.4, 12.4, 12.5, 12.5], "rev-vdW-DF2": [12.4, 12.5, 12.5, 12.5], "optB88-vdW": [11.9, 12.0, 12.1, 12.2], "HSE06-D3(BJ)": [12.1, 12.2, 12.2, 12.3], "ωB97M-V": [12.1, 12.2, 12.3, 12.3], "spread": [0.5, 0.5, 0.4, 0.3]}}, "log10_share_of_sites_taken_if_it_did_not_react": {"r²SCAN+rVV10": [-7.1, -7.2, -7.3, -7.3], "rev-vdW-DF2": [-7.1, -7.2, -7.3, -7.3], "optB88-vdW": [-6.6, -6.8, -6.9, -7.0], "HSE06-D3(BJ)": [-6.8, -7.0, -7.1, -7.1], "ωB97M-V": [-6.8, -7.0, -7.1, -7.1], "spread": [0.5, 0.4, 0.4, 0.3]}}, "reactions": [{"equation": "Ru(CO)₃(dmbd·H)* + H₂ → RuH(CO)₃* + dmbd·H₂", "vibrations": "calculated", "over_its_transition_state_from_the_bound_molecule": {"log10_prefactor_per_second_at_250_C": 10.7, "arrhenius_activation_energy_eV_at_250_C": {"r²SCAN+rVV10": 0.73, "rev-vdW-DF2": 0.83, "optB88-vdW": 0.79, "HSE06-D3(BJ)": 0.59, "ωB97M-V": 0.74}, "log10_rate_constant_per_second": {"rev-vdW-DF2": [0.7, 2.6], "optB88-vdW": [1.2, 3.0, 4.2], "HSE06-D3(BJ)": [5.0, 5.9, 6.5], "ωB97M-V": [1.8, 3.5, 4.6, 5.5]}}, "log10_reverse_rate_constant_per_second": {"rev-vdW-DF2": [0.2, 2.7, 4.4], "optB88-vdW": [0.2, 2.6, 4.3, 5.5], "HSE06-D3(BJ)": [0.3, 2.8, 4.4], "ωB97M-V": [0.8, 2.8, 4.2]}, "desorption_of_its_by_product": {"log10_prefactor_per_second_at_250_C": 18.7, "arrhenius_activation_energy_eV_at_250_C": {"r²SCAN+rVV10": 1.35, "rev-vdW-DF2": 1.12, "optB88-vdW": 1.3, "HSE06-D3(BJ)": 1.29, "ωB97M-V": 1.38}, "log10_rate_constant_per_second": {"r²SCAN+rVV10": [2.6, 5.7, 7.8, 9.3], "rev-vdW-DF2": [5.3, 7.9, 9.6, 10.8], "optB88-vdW": [3.1, 6.1, 8.1, 9.6], "HSE06-D3(BJ)": [3.3, 6.3, 8.2, 9.6], "ωB97M-V": [2.2, 5.4, 7.5, 9.0], "spread": [3.1, 1.8]}}, "log10_chance_that_a_colliding_molecule_reacts_before_it_leaves": {"rev-vdW-DF2": [-11.7, -9.8, -8.6, -7.6], "optB88-vdW": [-10.6, -9.0, -7.9, -7.0], "HSE06-D3(BJ)": [-8.4, -7.2, -6.3, -5.7], "ωB97M-V": [-10.3, -8.7, -7.6, -6.8]}, "log10_rate_per_site_per_second_if_it_were_the_only_reaction": {"rev-vdW-DF2": [-6.4, -4.6, -3.4], "optB88-vdW": [-5.4, -3.8, -2.7, -1.9], "HSE06-D3(BJ)": [-3.1, -1.2, -0.6], "ωB97M-V": [-5.0, -3.5, -2.4]}}, {"equation": "Ru(CO)₃(dmbd·H)* + H₂ → RuH(CO)₃(dmbd·H)* + H*, with that H on an atom that held the fragment, and then RuC₉H₁₂O₃ leaves to the gas", "vibrations": "calculated and estimated", "over_its_transition_state_from_the_bound_molecule": {"log10_prefactor_per_second_at_250_C": 11.5, "log10_rate_constant_per_second": {"r²SCAN+rVV10": [1.9, 3.5, 4.6], "rev-vdW-DF2": [-1.4, 1.1, 2.8, 4.0], "optB88-vdW": [-0.6, 3.3, 4.4], "HSE06-D3(BJ)": [0.9, 2.9, 4.3, 5.3], "ωB97M-V": [1.1, 3.1, 4.5, 5.4]}}, "log10_rate_per_site_per_second_if_it_were_the_only_reaction": {"r²SCAN+rVV10": [-7.5, -5.3, -3.8, -2.8], "rev-vdW-DF2": [-8.5, -6.2, -4.5, -3.4], "optB88-vdW": [-7.2, -2.6], "HSE06-D3(BJ)": [-5.9, -4.0, -2.8, -1.8], "ωB97M-V": [-5.7, -2.6]}}]}, "notes_on_the_results": {"doubts": ["D3's coefficients for Ru switch near these structures, by a step of about 0.09 eV for each such atom, so HSE06-D3(BJ)'s values are less sure."]}, "run_times": ["r²SCAN+rVV10 relaxation, with the learned potential PET-MAD choosing the steps, 16 runs (102 to 127 atoms): 110 to 914 s each on 16 vCPUs (AMD EPYC, Intel Xeon).", "r²SCAN+rVV10 single point, with a search for lower electronic states, 29 runs (102 to 127 atoms): 80 to 1,024 s each on 16 vCPUs (AMD EPYC, Intel Xeon).", "r²SCAN+rVV10 relaxation of a molecule in the DFT code, with the learned potential PET-MAD choosing the steps, 3 runs (2 to 18 atoms): 13 to 183 s each on 8 vCPUs (AMD EPYC, Intel Xeon).", "r²SCAN+rVV10 single point of a molecule in the DFT code, with a search for lower electronic states, 3 runs (2 to 18 atoms): 18 to 210 s each on 8 vCPUs (AMD EPYC, Intel Xeon).", "search for the step's paths with the learned potential PET-MAD and D3(BJ), 3 runs (127 atoms): 4,001 to 5,494 s each on 16 vCPUs (AMD EPYC, Intel Xeon).", "first guesses at the step's saddles with the learned potential PET-MAD and D3(BJ), 3 runs (127 atoms): 348 to 765 s each on 16 vCPUs (AMD EPYC).", "searches for saddles and their ends with a learned potential, and not DFT, 9 runs (127 atoms): 5 to 786 s each on one shared H100.", "turning groups about their bonds, with no energies, 3 runs: 2 s each on 4 vCPUs (AMD EPYC, Intel Xeon).", "checks of the proposed structures with the learned potential PET-MAD and D3(BJ), 3 runs (127 atoms): 227 to 487 s each on 8 vCPUs (AMD EPYC).", "r²SCAN+rVV10 search for saddles and their ends in the DFT code, with the learned potential PET-MAD choosing the steps, 2 runs (127 atoms): 996 to 1,662 s each on 32 vCPUs (AMD EPYC).", "r²SCAN+rVV10 search for saddles and their ends in the DFT code, with the learned potential PET-MAD choosing the steps, 5 runs (127 atoms): 1,511 to 4,023 s each on 16 vCPUs (AMD EPYC, Intel Xeon).", "anneals by molecular dynamics, and relaxations with a learned potential, and not DFT, 3 runs (109 to 127 atoms): 42 to 75 s each on one shared H100.", "rev-vdW-DF2 single point, with a search for lower electronic states, 5 runs (102 to 127 atoms): 45 to 79 s each on 16 vCPUs (AMD EPYC).", "optB88-vdW single point, with a search for lower electronic states, 5 runs (102 to 127 atoms): 47 to 160 s each on 16 vCPUs (AMD EPYC, Intel Xeon).", "HSE06-D3(BJ) single point, with a search for lower electronic states, 5 runs (102 to 127 atoms): 345 to 1,921 s each on 16 vCPUs (AMD EPYC, Intel Xeon).", "ωB97M-V single point, with a search for lower electronic states, 5 runs (102 to 127 atoms): 1,243 to 3,649 s each on 16 vCPUs (AMD EPYC, Intel Xeon).", "rev-vdW-DF2 single point of a molecule in the DFT code, with a search for lower electronic states, 3 runs (2 to 18 atoms): 10 to 38 s each on 8 vCPUs (AMD EPYC, Intel Xeon).", "optB88-vdW single point of a molecule in the DFT code, with a search for lower electronic states, 3 runs (2 to 18 atoms): 10 to 125 s each on 8 vCPUs (AMD EPYC, Intel Xeon).", "HSE06-D3(BJ) single point of a molecule in the DFT code, with a search for lower electronic states, 3 runs (2 to 18 atoms): 9 to 55 s each on 8 vCPUs (AMD EPYC, Intel Xeon).", "ωB97M-V single point of a molecule in the DFT code, with a search for lower electronic states, 3 runs (2 to 18 atoms): 25 to 370 s each on 8 vCPUs (AMD EPYC, Intel Xeon).", "rev-vdW-DF2 single points on 4 structures in the DFT code, with a search for lower electronic states, 2 runs (127 atoms): 284 to 691 s each on 16 vCPUs (AMD EPYC, Intel Xeon).", "optB88-vdW single points on 4 structures in the DFT code, with a search for lower electronic states, 2 runs (127 atoms): 223 to 236 s each on 16 vCPUs (AMD EPYC).", "HSE06-D3(BJ) single points on 4 structures in the DFT code, with a search for lower electronic states, 2 runs (127 atoms): 3,334 to 3,782 s each on 16 vCPUs (Intel Xeon).", "ωB97M-V single points on 4 structures in the DFT code, with a search for lower electronic states, 2 runs (127 atoms): 7,150 to 13,382 s each on 16 vCPUs (AMD EPYC, Intel Xeon).", "rev-vdW-DF2 single points on 5 structures in the DFT code, with a search for lower electronic states (127 atoms): 335 s on 16 vCPUs (AMD EPYC).", "optB88-vdW single points on 5 structures in the DFT code, with a search for lower electronic states (127 atoms): 838 s on 16 vCPUs (Intel Xeon).", "HSE06-D3(BJ) single points on 5 structures in the DFT code, with a search for lower electronic states (127 atoms): 4,859 s on 16 vCPUs (Intel Xeon).", "ωB97M-V single points on 5 structures in the DFT code, with a search for lower electronic states (127 atoms): 11,565 s on 16 vCPUs (AMD EPYC).", "r²SCAN+rVV10 force constants by finite differences in the DFT code, 20 runs (25 to 127 atoms): 87 to 897 s each on 16 vCPUs (AMD EPYC, Intel Xeon).", "r²SCAN+rVV10 force constants by finite differences in the DFT code, 2 runs (2 to 18 atoms): 25 to 1,494 s each on 8 vCPUs (AMD EPYC, Intel Xeon).", "r²SCAN+rVV10 relaxation of a molecule in the DFT code, with the learned potential PET-MAD choosing the steps (25 atoms): 44 s on 16 vCPUs (Intel Xeon).", "r²SCAN+rVV10 single point of a molecule in the DFT code, with a search for lower electronic states (25 atoms): 50 s on 16 vCPUs (AMD EPYC).", "rev-vdW-DF2 single point of a molecule in the DFT code, with a search for lower electronic states (25 atoms): 76 s on 16 vCPUs (AMD EPYC).", "optB88-vdW single point of a molecule in the DFT code, with a search for lower electronic states (25 atoms): 21 s on 16 vCPUs (AMD EPYC).", "HSE06-D3(BJ) single point of a molecule in the DFT code, with a search for lower electronic states (25 atoms): 42 s on 16 vCPUs (AMD EPYC).", "ωB97M-V single point of a molecule in the DFT code, with a search for lower electronic states (25 atoms): 193 s on 16 vCPUs (Intel Xeon)."]}